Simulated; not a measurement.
{"formula": "V2Ru3Zn", "space_group": "P4/mmm", "property": "optical response and colour of a metal", "method": {"name": "r²SCAN", "program": "dft", "known_error": "In our tests on 21 metals, its reflectance near 633 nm missed the measured one by 4 percentage points in the median, but by 19 to 28 in copper, TiN and AuAl₂, and in an earlier test by 38 in VN."}, "notes": ["The spectrum is that of independent particles, without local fields or spin–orbit coupling. The free electrons' damping isn't calculated, but taken as 0.1 eV. The transitions between bands are smeared by 0.1 eV, and their lifetimes, which would smooth peaks and dips, are left out.", "A reflectance is a flat surface's at normal incidence, and the colour is that of its mirror reflection in daylight. They and ε are means over polarisations. The film is free-standing and has that mean ε, and the sunlight is AM1.5G. The sphere is far smaller than the wavelength, and a value for a range is a mean over photon energy. The dip is the lowest clear local minimum from 390 to 750 nm, and its place is only rough.", "These are the figures of the magnetic order that is given, and can change much with that order. The plasma energy and colour can be far off if the moments are false.", "The lowest plasmon is taken as the first energy at which ε₁ rises through zero with an ε₂ under 2, or under 5 if that zero is sharp. The strongest peak of energy loss can lie far higher. Over 8 eV ε₁ often grazes zero, so the plasmon can be many eV wide, and another zero could have counted. Its energy hasn't been tested against measurement."], "caution": "The crystal's structure or ground state is in some doubt; see the notes after the results.", "structure": {"cell": {"a": 2.992, "c": 8.955}, "sites": [["V", "2g", 0, 0, 0.1744], ["Ru", "1c", 0.5, 0.5, 0], ["Ru", "2h", 0.5, 0.5, 0.3221], ["Zn", "1b", 0, 0, 0.5]], "relaxed_in": "r²SCAN", "starting_structure": "a calculated one from the Open Quantum Materials Database"}, "values": {"unscreened_plasma_energy_of_free_electrons_eV": 3.42, "least_unscreened_plasma_energy_over_polarisations_eV": 1.28, "polarisation_of_plasmon_and_onset": "across c", "lowest_plasmon_eV": 13.49, "interband_onset_eV": null, "reflectance_percent": {"450 nm": 64, "550 nm": 65, "633 nm": 66, "650 nm": 65}, "permittivity_at_633_nm": {"ε1": 18, "ε2": 56}, "dip_in_reflectance": {"wavelength_nm": 400, "reflectance_percent": 62}, "interband_ε2": {"0.5 eV": 19, "0.75 eV": 35, "1 eV": 39, "1.25 eV": 41, "1.5 eV": 34, "2 eV": 56, "3 eV": 29, "5 eV": 11}, "colour_CIELAB": {"L*": 85, "a*": 0, "b*": 1, "C*": 1}, "sunlight_absorbed_by_an_opaque_piece_percent": 38, "daylight_through_a_10_nm_film_percent": 7, "width_of_hyperbolic_range_eV": 0.11, "absorption_of_a_small_sphere_in_water_um2_per_um3": {"400 to 700 nm": 6.6, "700 to 1350 nm": 2.2}, "mean_interband_ε2_from_800_to_2500_nm": 36}, "ground_state": {"method": "r²SCAN", "program": "dft", "energy_above_hull_meV_per_atom": 0, "magnetic_order": "ferromagnetic", "kind_of_order_is_decided_in_this_method": false}, "notes_on_the_results": {"notes": ["The free electrons' plasma energy is 3.42 eV (4.1 across c and 1.3 along c). The plasmon is given for light polarised across c, where the crystal conducts best. That polarisation's ε₁ first rises through zero at 0.52 eV, but with an ε₂ of 30 that is too damped to count as a plasmon. The lowest zero that is sharp, or has little loss, is the plasmon at 13.49 eV.", "Up to 8 eV, the mean ε₂ of the transitions between bands has local peaks of 41 at 1.2 eV and 56 at 2.0 eV. For light polarised across c, the ε₂ of the transitions between bands is already over 1 at 0.3 eV, the lowest energy that is looked at, so no onset is given. A clear window, in which it stays under 1 just above the plasmon, is looked for only where the plasmon lies under 5 eV.", "At 633 nm, depending on the polarisation, it reflects 65% across c and 67% along c, a contrast of 2 points.", "The absorption of a small sphere of it in water has no strong, clear peak between 0.5 and 5 eV, but rises to 40 μm² per μm³ by 5 eV. The sphere's plasmon needs ε₁ near −3.5 and a small ε₂.", "From 0.3 eV, the lowest energy that is looked at, to 0.41 eV the crystal is hyperbolic: ε₁ is negative for one polarisation and positive for another, and in both larger in size than ε₂. The loss matters least at 0.30 eV, where ε is −121 + 74i across c and 48 + 13i along c. Its upper end is set by the negative ε₁, and just beyond it ε is −33 + 36i across c.", "The remaining notes are on the crystal's structure and ground state.", "DFT often gives a metal weak moments that the real one lacks, so this one's may not be real."]}, "run_times": {"this_property": ["r²SCAN single point with independent-particle optics (6 atoms, 1,152 k-points, 96 bands, k·p interpolation between the k-points, spin-polarised): 2.4 min on 4 vCPUs (AMD EPYC)."]}}